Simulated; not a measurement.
{"formula": "Dy2Cr2C3", "space_group": "C2/m", "property": "electric field gradients and quadrupole couplings", "method": {"name": "r²SCAN", "program": "our DFT code", "known_error": "In our tests on 74 crystals, none a known magnet or with a U, 83 quadrupole couplings lay typically 10% from the measured ones, but small ones can be far off, and in four salts with nearly degenerate d orbitals Fe's Mössbauer splittings were mostly 1.6 to 3 times too large."}, "notes": ["The gradients are for atoms at rest. Vzz is the tensor's principal value of largest size. A coupling is the size of eQVzz/h, for the isotope's tabulated quadrupole moment Q (Stone, IAEA, INDC(NDS)-0833, 2021). A site's number counts its element's sites in the structure's order.", "The gradients are those of the magnetic state, whose order, uneven filling of the orbitals or slight distortion can give a site a gradient or an asymmetry that the structure's symmetry forbids. Where it makes a site's atoms differ, the largest is given. An NQR line leaves out the hyperfine field of that order, which would split it.", "In our tests on five metals of lanthanides with 4f in the core, each relaxed in both codes, our DFT code's and VASP's gradients at atoms other than the lanthanide and Pt differed by up to a quarter, and small ones and their asymmetries by more.", "Any hyperfine field from the 4f moments of Dy is left out.", "The remaining notes are on the crystal's structure and ground state.", "Dy is calculated as trivalent, with its 4f electrons held in the core, so their moment and levels are left out. Its PAW file is pslibrary's, regenerated with an added f projector that was set by agreement with VASP.", "r²SCAN can give a metal moments that are too large, or that the real one lacks, and can choose the wrong order."], "caution": "Some of these results are doubtful; see the notes after them.", "structure": {"cell": {"a": 10.382, "b": 3.387, "c": 5.54, "beta": 105.72}, "sites": [["Dy", "4i", 0.3944, 0, 0.6828], ["Cr", "4i", 0.1563, 0, 0.8901], ["C", "2a", 0, 0, 0], ["C", "4i", 0.2869, 0, 0.2287]], "relaxed_in": "r²SCAN", "starting_structure": "a calculated one from the Materials Project"}, "values": {"sites": {"Dy": {"Vzz_1e21_V_per_m2": null}, "Cr": {"Vzz_1e21_V_per_m2": 1.2, "asymmetry": 0.18, "Vzz_axis": "at 41° to its shortest bond (to C)", "isotope": "53Cr", "quadrupole_coupling_size_MHz": 4.36, "highest_NQR_line_MHz": 2.19}, "C1": {"Vzz_1e21_V_per_m2": -1.6, "asymmetry": 0.93}, "C2": {"Vzz_1e21_V_per_m2": 1.22, "asymmetry": 0.76}}}, "ground_state": {"method": "r²SCAN", "program": "our DFT code", "energy_above_hull_meV_per_atom": 0, "magnetic_order_without_4f_moments": "antiferromagnetic"}, "notes_on_the_results": {"notes": ["In 10²¹ V/m², Vzz comes out as −16.5 (asymmetry 0.63) at Dy. That isn't given as a value, since the 4f electrons are frozen as a round shell, which leaves out their own gradient.", "By Löwdin's projections, Cr's d orbitals hold 5.01 electrons, and dxy + dx²−y² − (dxz + dyz)/2 − dz² is +0.09, with z along the axis of Vzz. These counts move charge from anions to cations, so they compare only between sites with like neighbours, and to about 0.03 electron. A positive imbalance makes Vzz more positive, but uneven p orbitals, which aren't counted, often outweigh it.", "At C1 and C2, a coarser mesh of k-points may change the gradient by up to a quarter, or by 0.04 × 10²¹ V/m² where it is small.", "Where the asymmetry is near 1, Vzz's sign and axis say little."]}, "run_times": {"this_property": ["Our DFT code, r²SCAN single point with electric field gradients, 2 runs (14 atoms, spin-polarised): 58 s (486 k-points) and 2.4 min (990 k-points) on 16 vCPUs (AMD EPYC).", "Our DFT code, r²SCAN single point (14 atoms, 486 k-points, spin-polarised): 62 s on 16 vCPUs (AMD EPYC).", "Together these used 70 vCPU-minutes."]}}